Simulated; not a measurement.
{"formula": "CsVO3", "space_group": "Pbcm", "property": "electronic permittivity and Born charges", "method": {"name": "HSE06 perturbation theory, with the ions held, on the structure from r²SCAN", "program": "dft", "known_error": "In our tests of HSE06 on 19 crystals without moments, the electronic permittivity was typically 2% from the measured one, and at worst 35% too low."}, "notes": ["The indices and the reflectance, at normal incidence, hold well below the gap and above the vibrations, and the polarisability is by Clausius and Mossotti's relation. A single permittivity is a mean over directions, and the single index and the reflectance follow from the mean electronic permittivity. The principal indices are listed lowest first, and the birefringence is their spread.", "Tensors have x along a and y in the plane of a and b, and a Born tensor is that of the atom at its site's listed position, with a row for each direction of the field. An element's sites are numbered in the structure's order.", "The structure's stability wasn't tested in HSE06.", "The remaining notes are on the crystal's structure and ground state.", "In a chromate or an alkali metal's vanadate, the gap in r²SCAN can be too wide, as four were by 15 to 23% in our tests."], "caution": "The crystal's structure or ground state is in some doubt; see the notes after the results.", "values": {"electronic_permittivity": 2.97, "refractive_index": 1.72, "principal_refractive_indices": [1.695, 1.725, 1.753], "birefringence": 0.059, "reflectance_below_the_gap": 0.071, "electronic_polarisability_Å3_per_formula_unit": 9.2, "electronic_permittivity_tensor": [[2.87, 0, 0], [0, 2.98, 0], [0, 0, 3.07]], "born_charges_e": [{"site": "Cs", "mean": 1.39, "tensor": [[1.45, -0.14, 0], [0.06, 1.45, 0], [0, 0, 1.28]]}, {"site": "V", "mean": 3.81, "tensor": [[3.31, 0.28, 0], [-0.21, 3.57, 0], [0, 0, 4.56]]}, {"site": "O1", "mean": -2.25, "tensor": [[-0.89, 0, 0], [0, -1.86, -1.6], [0, -2.01, -3.99]]}, {"site": "O2", "mean": -1.46, "tensor": [[-2.54, 0.3, 0], [0.33, -0.87, 0], [0, 0, -0.96]]}, {"site": "O3", "mean": -1.5, "tensor": [[-1.33, 0.96, 0], [0.88, -2.29, 0], [0, 0, -0.89]]}]}, "structure": {"cell": {"a": 5.458, "b": 12.305, "c": 5.783}, "sites": [["Cs", "4d", 0.0859, 0.0977, 0.25], ["V", "4d", 0.4494, 0.8279, 0.25], ["O", "4c", 0.4588, 0.25, 0], ["O", "4d", 0.1514, 0.8471, 0.25], ["O", "4d", 0.4102, 0.4451, 0.25]], "relaxed_in": "r²SCAN", "starting_structure": "a measured one from the Crystallography Open Database"}, "ground_state": {"method": "r²SCAN", "program": "dft", "energy_above_hull_meV_per_atom": 0, "magnetic_order": "none"}, "notes_on_the_results": {"notes": ["The remaining notes are on the crystal's structure and ground state.", "Learned potentials relaxed some other structures of this formula and put them higher, and DFT didn't calculate them, so one may still be lower."]}, "run_times": {"this_property": ["HSE06 single point (20 atoms, 8 k-points): 12 s on 16 vCPUs (AMD EPYC).", "HSE06 DFPT permittivity and Born charges with their ground state (20 atoms, 8 k-points, further k-points of its own for the field's response): 57 s on 16 vCPUs (AMD EPYC).", "Together these used 18 vCPU-minutes."]}}